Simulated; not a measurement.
{"material": "amorphous SiO₂/largely crystalline HfO₂ with an oxide layer of 75% Ce and 25% Ac", "family": "dipole layers between amorphous silica and largely crystalline hafnia", "design": {"dopant": "Ac", "codopant": "Ce", "share": 75}, "added_cations_1e14_per_cm2": {"Ac": 1.81, "Ce": 5.44}, "method": "Learned potentials made this structure. NEP89 quenched the two films, and PET-MAD relaxed them, and then, with every mass set to 25 u, melted the middle of the stack at 5000 K, held it at 3200 K for 4.5 ps, cooled it to 1400 K in 9 ps and then to 100 K, and relaxed it. r²SCAN at 500 eV (PAW, Γ point, dipole correction) then relaxed it for up to 12 steps, towards 0.12 eV/Å. Atoms tagged 0 stayed where the potentials put them, and those tagged 2 moved as one body. The undoped stacks' and crystalline oxides' values were calculated beforehand in the DFT code, with the same PAW files. A threshold shift is the vacuum step of a blank, which is the same stack with a layer of HfO₂, less this stack's.", "check_against_measurements": "This method missed its check: for six elements, differences between mean shifts were 0.32 V off, where 0.25 was allowed and predicting no change gives 0.44. That supports a large change's direction, and not its size. The other quantities are unchecked. No measured shift was compared for Ac. No measured shift was compared for Ce.", "limits": "There is no silicon channel, gate metal or fixed charge, and the layer was put at the interface by hand. The potentials have no explicit long-range electrostatics. PET-MAD's energies favour large dipoles more than r²SCAN's do, so it probably exaggerates differences between layers. The slab's free faces can set its gap. The melt's height is fixed by an assumed volume for each oxide, which the added thickness mostly repeats.", "note": "This is one small glass. Its step scatters from glass to glass by 0.6 to 1.2 V, depending on the layer, so only the mean of many is a prediction. A state's shares are as the DFT code divides it among the atoms, and another division would give other shares.", "zero_of_the_shifts": "The blank only adds HfO₂ to HfO₂, which should shift nothing, yet its vacuum step lies 0.26 ± 0.05 V from that of the stack with no layer, for an unknown cause. So the zero of these shifts is unsure by about that much, and those from the blank were mostly more negative than the measured ones.", "threshold_shift_of_all_cells_V": {"mean": -0.595, "standard_error": 0.069, "cells": 121, "mean_from_the_stack_with_no_layer": -0.328}, "r2SCAN": {"vacuum_step_hafnia_less_silica_eV": -0.943, "slab_gap_eV": 1.314, "highest_filled_state_shares": {"Si": 0.01, "O": 0.92, "Hf": 0.02, "Ce": 0.04, "Ac": 0.01}, "lowest_empty_state_shares": {"Si": 0.0, "O": 0.04, "Hf": 0.0, "Ce": 0.96, "Ac": 0.0}, "threshold_shift_V": -0.324, "largest_force_left_eV_per_angstrom": 0.135, "dopants": {"Ac": {"effective_coordination_number": 6.65, "oxygen_bond_angstrom": 2.575, "share_of_its_oxygens_on_Si": 0.27, "share_of_its_oxygens_on_Hf": 0.87}, "Ce": {"effective_coordination_number": 4.53, "oxygen_bond_angstrom": 2.198, "share_of_its_oxygens_on_Si": 0.35, "share_of_its_oxygens_on_Hf": 0.74}}, "Si_O_Si_bridges": 40, "oxygens_on_one_Si": 16, "O_O_bonds": 0}, "structure_from_the_learned_potentials": {"cell_angstrom": [10.5, 10.5, 30.0], "elements": "Si O Si O O O O O O Si O O Si O O O Si O O O Si O O O Si O O O O O Si O Si Si Si Si Si Si O O O O O Si Si O O O Si O O Si O Si Si O O Si O Si O O O O Si O O O O O Si O O O O Hf O O O O Hf O O Hf O Hf Hf O O O O O Hf O Hf O Hf O Hf Hf Hf O Hf O Hf O Hf O Hf O O Hf O O Hf O Hf O O O O O O Hf Hf Hf Hf O O O O Hf O O O O O O O O O Hf O O O O Ce O O Ce O O O O Ce Ce O Ce Ce O Ac Ac O O O O O", "tags": "11010110011110111000000011111010111100011100100100101001100110111001000112222112122212121111211211121212221122211211221112111221122222221111221211111111111111111111111", "positions_angstrom": [[0.971, 4.227, 17.341], [1.34, 1.85, 12.376], [9.562, 9.841, 6.709], [7.486, 7.618, 13.46], [8.583, 8.67, 6.101], [0.699, 5.693, 10.736], [9.978, 6.395, 14.405], [3.155, 3.699, 8.264], [9.185, 4.072, 6.004], [4.286, 5.85, 11.607], [3.981, 9.108, 10.468], [2.029, 0.23, 10.114], [8.073, 8.224, 9.801], [2.905, 9.26, 7.997], [1.62, 8.105, 9.982], [5.708, 3.164, 10.355], [2.63, 9.299, 9.614], [1.441, 1.63, 7.7], [7.373, 2.01, 6.184], [2.531, 6.176, 7.714], [7.741, 3.559, 6.635], [5.068, 5.57, 7.994], [2.299, 7.861, 5.774], [6.284, 1.317, 8.455], [8.491, 0.495, 11.156], [1.261, 2.721, 10.003], [7.955, 9.75, 10.296], [3.886, 4.298, 12.076], [4.214, 1.772, 12.284], [8.574, 0.166, 7.726], [7.217, 6.643, 12.216], [7.752, 3.458, 8.291], [4.083, 8.798, 12.082], [6.895, 2.512, 9.415], [5.082, 3.061, 11.912], [9.027, 5.207, 13.836], [7.122, 0.737, 7.199], [2.515, 6.272, 6.096], [0.587, 4.054, 7.72], [5.579, 9.081, 12.551], [7.848, 5.085, 14.949], [3.694, 5.729, 10.082], [2.121, 0.061, 5.796], [1.067, 1.28, 6.131], [0.456, 7.305, 10.752], [4.037, 5.784, 5.62], [10.129, 0.573, 5.796], [0.46, 7.759, 12.338], [3.575, 5.255, 8.548], [0.416, 9.106, 7.221], [6.226, 3.28, 13.027], [7.108, 8.424, 6.8], [1.473, 7.812, 14.965], [5.492, 5.781, 6.433], [1.964, 9.177, 6.671], [7.214, 7.305, 10.764], [3.657, 7.201, 12.214], [1.657, 3.068, 8.436], [7.347, 8.009, 8.359], [0.851, 6.996, 13.736], [9.611, 7.727, 9.931], [6.373, 9.893, 6.641], [7.701, 2.46, 15.695], [10.097, 0.644, 10.926], [1.081, 1.259, 10.881], [0.985, 2.749, 5.422], [1.237, 5.369, 5.548], [7.904, 1.87, 10.511], [6.233, 7.219, 6.167], [6.572, 4.59, 6.107], [0.334, 4.105, 6.119], [8.404, 5.539, 12.364], [9.162, 9.969, 19.692], [2.369, 8.169, 22.758], [0.606, 3.236, 24.573], [4.118, 7.056, 23.044], [5.864, 5.649, 22.559], [0.755, 1.991, 20.823], [4.122, 7.104, 20.851], [7.622, 0.429, 24.51], [5.756, 5.964, 20.246], [4.114, 3.24, 24.571], [0.613, 0.427, 24.516], [4.112, 1.805, 23.046], [5.176, 5.486, 15.571], [0.618, 7.053, 23.051], [8.244, 3.448, 17.512], [7.61, 3.239, 24.569], [7.216, 1.871, 18.405], [1.742, 5.668, 13.398], [7.225, 9.102, 18.249], [2.45, 7.298, 18.039], [9.361, 4.388, 24.146], [7.399, 7.058, 20.754], [5.909, 2.29, 19.941], [2.357, 0.392, 22.561], [9.532, 1.516, 19.897], [0.727, 9.455, 17.194], [0.921, 7.466, 16.843], [2.36, 4.388, 24.146], [2.283, 6.594, 19.853], [5.862, 2.92, 22.751], [1.622, 0.77, 17.205], [4.111, 5.68, 24.512], [0.608, 1.802, 23.044], [4.124, 8.488, 24.573], [6.231, 3.694, 14.974], [2.901, 4.672, 19.811], [5.863, 4.39, 24.14], [7.618, 8.488, 24.571], [5.869, 8.172, 22.749], [9.093, 9.634, 17.473], [2.552, 0.751, 19.07], [9.361, 5.648, 22.565], [2.554, 2.722, 19.879], [8.364, 10.192, 15.673], [9.371, 9.641, 24.142], [9.372, 8.17, 22.757], [4.081, 1.882, 20.968], [9.935, 3.884, 13.493], [6.435, 4.146, 17.108], [0.623, 8.485, 24.578], [1.322, 1.377, 15.306], [4.274, 4.425, 17.147], [6.891, 9.469, 14.007], [7.614, 1.804, 23.04], [5.871, 9.638, 24.141], [9.426, 7.676, 17.179], [8.166, 5.504, 18.242], [5.866, 0.396, 22.559], [7.609, 5.681, 24.518], [7.618, 7.056, 23.045], [4.115, 0.429, 24.514], [2.359, 2.916, 22.761], [9.367, 0.395, 22.554], [2.354, 5.644, 22.563], [2.304, 4.789, 16.592], [5.52, 0.382, 14.594], [6.45, 4.144, 20.288], [1.534, 2.849, 18.073], [0.612, 5.677, 24.523], [2.37, 9.638, 24.146], [1.966, 8.715, 20.127], [9.36, 2.923, 22.753], [5.182, 6.051, 18.339], [10.112, 3.788, 16.562], [9.318, 5.598, 19.969], [9.258, 3.45, 19.385], [4.429, 2.857, 18.575], [3.402, 0.905, 14.162], [4.533, 2.88, 15.718], [5.458, 0.032, 19.665], [7.656, 1.486, 20.904], [0.514, 6.657, 20.833], [6.803, 6.654, 16.6], [7.228, 9.542, 20.358], [6.249, 8.454, 15.745], [3.348, 9.912, 20.568], [1.316, 4.162, 12.083], [5.814, 5.839, 12.09], [5.697, 0.404, 16.968], [9.619, 1.654, 14.469], [3.055, 9.664, 12.993], [8.185, 0.279, 12.75], [9.945, 1.106, 17.906], [0.569, 5.511, 18.332], [3.379, 0.226, 16.405]]}, "structure_after_r2SCAN": {"cell_angstrom": [10.5, 10.5, 30.0], "elements": "Si O Si O O O O O O Si O O Si O O O Si O O O Si O O O Si O O O O O Si O Si Si Si Si Si Si O O O O O Si Si O O O Si O O Si O Si Si O O Si O Si O O O O Si O O O O O Si O O O O Hf O O O O Hf O O Hf O Hf Hf O O O O O Hf O Hf O Hf O Hf Hf Hf O Hf O Hf O Hf O Hf O O Hf O O Hf O Hf O O O O O O Hf Hf Hf Hf O O O O Hf O O O O O O O O O Hf O O O O Ce O O Ce O O O O Ce Ce O Ce Ce O Ac Ac O O O O O", "tags": "11010110011110111000000011111010111100011100100100101001100110111001000112222112122212121111211211121212221122211211221112111221122222221111221211111111111111111111111", "positions_angstrom": [[1.09, 4.215, 16.894], [1.282, 1.784, 12.311], [9.562, 9.841, 6.709], [7.29, 7.42, 13.598], [8.583, 8.67, 6.101], [0.643, 5.644, 10.636], [10.0, 6.337, 14.33], [3.155, 3.699, 8.264], [9.185, 4.072, 6.004], [4.274, 5.839, 11.57], [4.012, 9.03, 10.393], [2.035, 0.173, 10.102], [8.086, 8.255, 9.773], [2.905, 9.26, 7.997], [1.636, 8.045, 9.948], [5.624, 3.243, 10.162], [2.637, 9.249, 9.597], [1.441, 1.63, 7.7], [7.373, 2.01, 6.184], [2.531, 6.176, 7.714], [7.741, 3.559, 6.635], [5.068, 5.57, 7.994], [2.299, 7.861, 5.774], [6.284, 1.317, 8.455], [8.486, 0.523, 11.037], [1.284, 2.698, 9.984], [7.939, 9.801, 10.17], [3.858, 4.288, 12.016], [4.112, 1.761, 11.953], [8.574, 0.166, 7.726], [7.197, 6.587, 12.211], [7.752, 3.458, 8.291], [4.12, 8.778, 12.008], [6.868, 2.539, 9.369], [5.005, 3.046, 11.688], [9.082, 5.119, 13.74], [7.122, 0.737, 7.199], [2.515, 6.272, 6.096], [0.587, 4.054, 7.72], [5.628, 9.073, 12.425], [7.906, 4.885, 14.835], [3.64, 5.75, 10.07], [2.121, 0.061, 5.796], [1.067, 1.28, 6.131], [0.418, 7.258, 10.636], [4.037, 5.784, 5.62], [10.129, 0.573, 5.796], [0.335, 7.732, 12.214], [3.575, 5.255, 8.548], [0.416, 9.106, 7.221], [6.203, 3.189, 12.743], [7.108, 8.424, 6.8], [1.51, 7.83, 14.724], [5.492, 5.781, 6.433], [1.964, 9.177, 6.671], [7.312, 7.431, 10.874], [3.715, 7.188, 12.227], [1.657, 3.068, 8.436], [7.347, 8.009, 8.359], [0.82, 6.981, 13.576], [9.616, 7.736, 9.793], [6.373, 9.893, 6.641], [7.726, 2.352, 15.416], [10.07, 0.687, 10.72], [1.076, 1.218, 10.81], [0.985, 2.749, 5.422], [1.237, 5.369, 5.548], [7.828, 1.914, 10.517], [6.233, 7.219, 6.167], [6.572, 4.59, 6.107], [0.334, 4.105, 6.119], [8.416, 5.522, 12.311], [9.298, 10.155, 19.369], [2.46, 8.183, 22.314], [0.697, 3.25, 24.129], [4.209, 7.069, 22.601], [5.955, 5.663, 22.115], [0.782, 2.107, 20.369], [4.232, 7.135, 20.417], [7.714, 0.443, 24.066], [5.866, 6.013, 19.788], [4.205, 3.254, 24.128], [0.704, 0.441, 24.072], [4.203, 1.818, 22.603], [5.153, 5.377, 15.121], [0.709, 7.066, 22.608], [8.263, 3.613, 17.063], [7.701, 3.252, 24.125], [7.457, 1.97, 18.109], [1.727, 5.683, 13.197], [7.414, 9.13, 18.015], [2.744, 7.32, 17.695], [9.452, 4.402, 23.702], [7.492, 7.122, 20.289], [6.002, 2.328, 19.58], [2.448, 0.406, 22.118], [9.532, 1.752, 19.392], [0.87, 9.478, 16.767], [1.153, 7.453, 16.642], [2.451, 4.401, 23.703], [2.444, 6.544, 19.484], [5.953, 2.934, 22.308], [1.781, 0.771, 16.895], [4.202, 5.693, 24.069], [0.699, 1.816, 22.6], [4.216, 8.502, 24.129], [6.212, 3.489, 14.682], [3.162, 4.656, 19.252], [5.954, 4.403, 23.697], [7.709, 8.502, 24.127], [5.96, 8.186, 22.306], [9.319, 9.64, 17.302], [2.614, 0.765, 18.787], [9.452, 5.662, 22.122], [2.612, 2.716, 19.534], [8.498, 9.998, 15.472], [9.462, 9.654, 23.698], [9.463, 8.184, 22.314], [4.174, 1.912, 20.561], [9.997, 3.834, 13.317], [6.334, 4.051, 16.757], [0.714, 8.499, 24.135], [1.534, 1.492, 15.066], [4.278, 4.32, 16.909], [6.936, 9.496, 13.843], [7.705, 1.818, 22.596], [5.962, 9.651, 23.698], [9.854, 7.687, 17.614], [8.097, 5.653, 17.646], [5.957, 0.409, 22.115], [7.7, 5.695, 24.074], [7.709, 7.069, 22.602], [4.206, 0.443, 24.071], [2.45, 2.93, 22.317], [9.458, 0.409, 22.111], [2.446, 5.658, 22.119], [2.389, 4.798, 16.121], [5.726, 0.531, 14.32], [6.477, 4.191, 19.821], [1.688, 2.885, 17.679], [0.703, 5.691, 24.079], [2.461, 9.652, 23.703], [2.058, 8.699, 19.694], [9.451, 2.936, 22.309], [5.232, 6.063, 17.895], [10.201, 3.799, 16.175], [9.434, 5.983, 19.239], [9.356, 3.696, 18.873], [4.525, 2.691, 18.163], [3.502, 0.952, 13.968], [4.462, 2.807, 15.374], [5.571, 0.029, 19.334], [7.741, 1.56, 20.512], [0.652, 6.656, 20.394], [6.566, 6.628, 16.021], [7.381, 9.619, 20.058], [6.109, 8.622, 15.562], [3.434, 9.876, 20.188], [1.324, 4.112, 11.986], [5.834, 5.774, 11.911], [5.857, 0.393, 16.733], [9.746, 1.517, 14.354], [3.083, 9.661, 12.871], [8.269, 0.222, 12.625], [10.094, 1.13, 17.469], [0.793, 5.522, 17.901], [3.504, 0.152, 16.118]]}, "run_times": ["melt and quench of 2 cells with the learned potential PET-MAD, 64 runs (167 atoms): 2,176 to 5,663 s each on 4 vCPUs (AMD EPYC, Intel Xeon).", "r²SCAN relaxation, 126 runs (167 atoms): 623 to 8,731 s each on 16 vCPUs (AMD EPYC, Intel Xeon).", "HSE06 single point, 4 runs (167 atoms): 1,169 to 1,828 s each on 16 vCPUs (AMD EPYC, Intel Xeon).", "r²SCAN relaxation, with no result as it passed its time limit: 21,604 s on 16 vCPUs (Intel Xeon)."]}